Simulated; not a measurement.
{"formula": "Tl2MoF5", "space_group": "C2/c", "property": "a calculation that gave no result", "of": {"calculation": "magnetocrystalline anisotropy", "settings": {"functional": "r2SCAN", "self-consistent": false}}, "method": {"name": "magnetocrystalline anisotropy, for the crystal as relaxed in r²SCAN+U (U = 2.7 eV on Mo)", "program": "dft"}, "notes": ["The remaining notes are on the crystal's structure and ground state.", "The gap in r²SCAN+U may be too narrow, but a U on Mo or W can also open a gap in a crystal that is really a metal.", "r²SCAN+U can choose the wrong magnetic order, or give one to a crystal that really has none."], "structure": {"cell": {"a": 13.718, "b": 6.292, "c": 7.952, "beta": 122.54}, "sites": [["Tl", "8f", 0.1633, 0.4958, 0.4853], ["Mo", "4a", 0, 0, 0], ["F", "4e", 0, 0.8892, 0.25], ["F", "8f", 0.0501, 0.2975, 0.1229], ["F", "8f", 0.1669, 0.1078, 0.6249]], "relaxed_in": "r²SCAN+U (U = 2.7 eV on Mo)", "starting_structure": "a calculated one from the Alexandria database"}, "ground_state": {"method": "r²SCAN+U", "program": "dft", "energy_above_hull_meV_per_atom": 0, "magnetic_order": "antiferromagnetic"}, "notes_on_the_results": {"notes": ["The anisotropy is not settled, since second variation couldn't be solved, and self-consistent runs alone aren't made for an order of so low a symmetry. The finest k-mesh has 36 points, with a smearing of 0.05 eV."]}, "run_times": {"this_calculation": ["r²SCAN single point with force-theorem magnetic anisotropy, stopped by an error (16 atoms, 36 k-points, spin-polarised): 39 s on 16 vCPUs (Intel Xeon).", "r²SCAN single point (16 atoms, 36 k-points, spin-polarised): 20 s on 16 vCPUs (Intel Xeon).", "pymatgen, Ewald sums of magnetic dipoles: 1 s on 4 vCPUs (AMD EPYC).", "Together these used 16 vCPU-minutes."]}}